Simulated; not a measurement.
{"formula": "AuCrSe4", "space_group": "P2/m", "property": "phonon spectrum", "method": {"name": "harmonic phonons by finite displacements in r²SCAN", "program": "The DFT code for the forces and phonopy 4.13 for the interpolation, with our own scripts for the force constants and sums", "known_error": "In our tests of r²SCAN on magnetic insulators, mostly with a U, the highest optical frequency at Γ, without any longitudinal shift, was typically 1% from the measured one and at worst 35% (17 crystals), and the entropy, which lacks the spins' part, up to 22% too low (4)."}, "notes": ["The force constants are from frozen waves at 10 distinct wavevectors, on a superlattice that is at least 12 Å across.", "The sums over the modes are given whether or not the crystal survives to each temperature, and leave out anharmonicity, thermal expansion and the spins' part.", "An instability between the calculated wavevectors could be missed, as could a weak one to a uniform strain.", "The Debye temperature is that of a Debye spectrum with the same mean frequency, and can lie far from the usual one, which rests on the sound waves.", "The dispersion's lines are in the reciprocal axes of the conventional cell, and run from Γ up to the wave that doubles the primitive cell. A point with * is interpolated, which is least sure for the lowest branches, and can make a real mode imaginary. Without the LO–TO splitting, its longitudinal modes may be too low at ζ = 0, and any interpolated point is less sure.", "Wavevectors q are in the reciprocal axes of the conventional cell.", "The values leave out spin–orbit coupling.", "The remaining notes are on the crystal's structure and ground state.", "r²SCAN can choose the wrong magnetic order, or give one to a crystal that really has none."], "caution": "Some of these results are doubtful; see the notes after them.", "values": {"has_imaginary_modes": false, "highest_frequency_cm-1": 277, "optical_frequencies_at_gamma_cm-1": [66, 69, 97, 131, 133, 149, 150, 172, 196, 223, 227, 241, 243, 257, 268], "frequencies_at_zone_boundary_cm-1": {"q = (1/2, 0, 1/2)": [28, 38, 73, 75, 81, 89, 106, 130, 157, 167, 173, 191, 228, 228, 232, 250, 255, 272], "q = (1/2, 0, 0)": [37, 42, 49, 77, 84, 106, 126, 130, 131, 158, 173, 200, 222, 226, 234, 253, 257, 277], "q = (0, 0, 1/2)": [39, 41, 42, 53, 67, 76, 118, 148, 149, 158, 175, 193, 226, 228, 240, 242, 257, 262], "q = (0, 1/2, 0)": [65, 79, 86, 98, 117, 128, 128, 135, 152, 159, 163, 195, 221, 228, 231, 236, 259, 262], "q = (1/2, 1/2, 1/2)": [67, 77, 97, 101, 101, 128, 128, 129, 142, 167, 173, 192, 217, 228, 229, 236, 255, 259], "q = (0, 1/2, 1/2)": [69, 84, 89, 108, 120, 124, 131, 134, 135, 152, 170, 200, 217, 226, 233, 237, 261, 268], "q = (1/2, 1/2, 0)": [71, 87, 90, 93, 107, 119, 123, 141, 150, 166, 172, 199, 221, 223, 228, 238, 253, 253]}, "dispersion_cm-1": {"(ζ, 0, 0)": {"ζ = 0": [0, 0, 0, 66, 69, 97, 131, 133, 149, 150, 172, 196, 223, 227, 241, 243, 257, 268], "ζ = 1/8*": [17, 18, 25, 68, 73, 95, 125, 136, 146, 152, 172, 196, 223, 227, 240, 245, 258, 268], "ζ = 1/4*": [30, 31, 38, 74, 83, 93, 120, 135, 139, 157, 172, 198, 222, 226, 238, 248, 258, 271], "ζ = 3/8*": [36, 40, 45, 80, 80, 102, 122, 133, 133, 158, 173, 200, 222, 226, 235, 252, 257, 275], "ζ = 1/2": [37, 42, 49, 77, 84, 106, 126, 130, 131, 158, 173, 200, 222, 226, 234, 253, 257, 277]}, "(0, ζ, 0)": {"ζ = 0": [0, 0, 0, 66, 69, 97, 131, 133, 149, 150, 172, 196, 223, 227, 241, 243, 257, 268], "ζ = 1/8*": [19, 26, 48, 70, 79, 94, 127, 134, 148, 155, 178, 197, 219, 226, 240, 246, 252, 266], "ζ = 1/4*": [36, 54, 82, 86, 90, 104, 116, 143, 146, 160, 183, 200, 216, 223, 239, 240, 253, 263], "ζ = 3/8*": [52, 76, 87, 102, 106, 109, 122, 149, 152, 153, 171, 198, 221, 224, 233, 237, 258, 262], "ζ = 1/2": [65, 79, 86, 98, 117, 128, 128, 135, 152, 159, 163, 195, 221, 228, 231, 236, 259, 262]}, "(0, 0, ζ)": {"ζ = 0": [0, 0, 0, 66, 69, 97, 131, 133, 149, 150, 172, 196, 223, 227, 241, 243, 257, 268], "ζ = 1/8*": [11, 12, 18, 65, 67, 95, 126, 140, 149, 150, 172, 195, 223, 227, 241, 243, 257, 267], "ζ = 1/4*": [22, 24, 35, 62, 63, 90, 121, 146, 149, 152, 173, 195, 224, 227, 242, 242, 258, 265], "ζ = 3/8*": [32, 34, 46, 57, 61, 83, 118, 147, 149, 156, 174, 194, 225, 228, 241, 242, 258, 263], "ζ = 1/2": [39, 41, 42, 53, 67, 76, 118, 148, 149, 158, 175, 193, 226, 228, 240, 242, 257, 262]}}, "density_of_states": {"bin_width_cm-1": 20, "percent_of_modes": [0, 3, 5, 8, 11, 8, 6, 13, 5, 7, 3, 16, 10, 5]}, "mean_frequency_cm-1": 158, "mean_frequency_by_element_cm-1": {"Au": 111, "Cr": 221, "Se": 154}, "debye_temperature_of_the_mean_frequency_K": 303, "widest_gap_cm-1": 16, "branch_groups": [{"branches": 12, "range_cm-1": [0, 200], "kinetic_energy_percent": {"Se": 76, "Au": 19}}, {"branches": 6, "range_cm-1": [216, 277], "kinetic_energy_percent": {"Se": 48, "Cr": 40, "Au": 12}}], "zero_point_energy_meV_per_atom": 29.4, "vibrational_free_energy_meV_per_atom": {"50 K": 29, "100 K": 24, "200 K": 3, "298 K": -28, "600 K": -169, "1000 K": -415}, "vibrational_entropy_J_per_K_mol_atoms": {"50 K": 4.4, "100 K": 12.8, "200 K": 26.4, "298 K": 35.5, "600 K": 52.5, "1000 K": 65.1}, "isochoric_heat_capacity_J_per_K_mol_atoms": {"50 K": 8.0, "100 K": 16.3, "200 K": 22.1, "298 K": 23.6, "600 K": 24.6, "1000 K": 24.8}, "isochoric_specific_heat_at_298_K_J_per_g_K": 0.25, "mean_on_site_force_constant_N_per_m": {"Au": 197, "Cr": 162, "Se": 127}, "rms_displacement_along_one_axis_at_298_K_Å": {"Au": 0.094, "Cr": 0.085, "Se": 0.094}, "rms_displacement_along_one_axis_at_0_K_Å": {"Au": 0.033, "Cr": 0.043, "Se": 0.042}, "rms_displacement_by_axis_at_298_K_Å": {"Au": {"a": 0.114, "b": 0.079, "c": 0.085}, "Cr": {"a": 0.085, "b": 0.079, "c": 0.09}, "Se": {"a": 0.097, "b": 0.087, "c": 0.098}}}, "structure": {"cell": {"a": 5.088, "b": 3.716, "c": 7.206, "beta": 91.69}, "sites": [["Au", "1a", 0, 0, 0], ["Cr", "1f", 0, 0.5, 0.5], ["Se", "2m", 0.3089, 0, 0.3961], ["Se", "2n", 0.2089, 0.5, 0.8244]], "relaxed_in": "r²SCAN", "starting_structure": "a calculated one, made by putting other elements into a structure from the Materials Project or the Crystallography Open Database and relaxing it with the learned potential PET-OMat"}, "ground_state": {"method": "r²SCAN", "program": "dft", "energy_above_hull_meV_per_atom": 0, "magnetic_order": "antiferromagnetic"}, "notes_on_the_results": {"notes": ["With so small a gap the electrons are smeared by 0.15 eV, as a metal's are, which can put some of them across it.", "The band gap in r²SCAN is too small for Born charges, so the LO–TO splitting is left out near Γ, and the top of each band of modes may be too low. So may the highest frequency, and any gap between the bands may be too wide or not be real.", "The zone's boundary is listed only where a wave doubles the cell. The softest mode there has 55% of its kinetic energy on Au and 45% on Se, and moves the atoms mostly along a. Au moves furthest.", "The forces are those of its calculated antiferromagnetic order at 0 K.", "The remaining notes are on the crystal's structure and ground state.", "Calculated moments can open a gap as narrow as this crystal's in one that is really a metal, as r²SCAN's do in TaSe₂, though a real gap may also be wider."]}, "run_times": {"this_property": ["r²SCAN single point, 78 runs (spin-polarised): from 48 s (12 atoms, 360 k-points) to 22 min (48 atoms, 90 k-points) on 16 vCPUs, summing to 7.4 h.", "phonopy, phonon spectrum and thermal properties from given force constants (6 atoms): 2 s on 4 vCPUs (AMD EPYC).", "phonopy, phonon density of states from given force constants (6 atoms): 2 s on 4 vCPUs (AMD EPYC).", "phonopy, phonon dispersion from given force constants (6 atoms): 2 s on 4 vCPUs (AMD EPYC).", "Together these used 119 vCPU-hours."]}}